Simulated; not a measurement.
{"formula": "MgInVS4", "space_group": "Imma", "property": "effective masses", "method": {"name": "r²SCAN without spin–orbit coupling or phonons, as the bare bands' conductivity masses, averaged over each edge's carriers at 300 K", "program": "The DFT code and BoltzTraP2 26.3.1", "known_error": "We have no test on magnets, whose masses depend strongly on the functional."}, "notes": ["A carrier's mass is the harmonic mean over directions.", "The distance to the next band is the least at one k-point, among the states within 0.1 eV of the edge.", "The masses are averaged over magnetic domains.", "Spin–orbit coupling on its heavy atoms can change the masses markedly.", "The moments are held in their order, which a real crystal may have lost at 300 K. Another order, even of nearly the same energy, can halve or double a heavy mass.", "The remaining notes are on the crystal's structure and ground state.", "r²SCAN can choose the wrong magnetic order, or give one to a crystal that really has none."], "caution": "Some of these results are doubtful; see the notes after them.", "structure": {"cell": {"a": 7.277, "b": 7.46, "c": 10.784}, "sites": [["Mg", "4e", 0, 0.25, 0.6242], ["In", "4a", 0, 0, 0], ["V", "4c", 0.25, 0.25, 0.25], ["S", "8h", 0, 0.024, 0.246], ["S", "8i", 0.2435, 0.25, 0.0197]], "relaxed_in": "r²SCAN", "starting_structure": "a calculated one from the Alexandria database"}, "values": {"electron_mass_mₑ": 1.8, "electron_masses_by_direction_mₑ": {"along a": 1.2, "along c": 1.9, "along b": 3.6}, "electron_density_of_states_mass_mₑ": 2.0, "effective_density_of_conduction_states_at_300_K_per_cm3": 7.3e+19, "distance_to_the_next_conduction_band_of_its_spin_eV": 0.34, "hole_mass_mₑ": 2.9, "hole_masses_by_direction_mₑ": {"along a": 1.7, "along b": 3.7, "along c": 5.6}, "hole_density_of_states_mass_mₑ": 4.6, "effective_density_of_valence_states_at_300_K_per_cm3": 2.5e+20, "distance_to_the_next_valence_band_of_its_spin_eV": 0.0}, "ground_state": {"method": "r²SCAN", "program": "dft", "energy_above_hull_meV_per_atom": 50, "magnetic_order": "antiferromagnetic"}, "notes_on_the_results": {"notes": ["The gap of these bands, 0.36 eV, is well under HSE06's, 1.75, but HSE06 can overstate the gaps of such compounds, so either may be the nearer.", "The real crystal may be a metal, without these band edges.", "The magnetic cell is twice as large as the crystal's primitive cell. That folds the bands, so the next band can be the same one, brought from another wavevector.", "The remaining notes are on the crystal's structure and ground state.", "The crystal's relaxation began in space group Imm2 with 14 atoms in the primitive cell, and ended within 0.03 Å of the higher symmetry of space group Imma.", "In its magnetic order, a distortion strains the crystal by up to 0.4% and shifts atoms by up to 0.02 Å, which is averaged out in the structure that is given.", "Without a U, the gap in r²SCAN of a compound with moments on an open d shell can be several times too narrow."]}, "run_times": {"this_property": ["r²SCAN single point with band energies, 5 runs (28 atoms, 64 k-points, spin-polarised): from 71 s (bands at 34 k-points) to 6.0 min (bands at 320 k-points) on 16 vCPUs (AMD EPYC), summing to 20 min.", "BoltzTraP2, band interpolation and Boltzmann transport (28 atoms, 12 bands, 501 irreducible k-points): 5 s on 4 vCPUs (AMD EPYC).", "Together these used 5.2 vCPU-hours."]}}